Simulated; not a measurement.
{"formula": "Mg3Bi", "space_group": "I4/mmm", "property": "orbital make-up of the electronic states", "method": {"name": "r²SCAN, with Löwdin's projections of the states", "program": "our DFT code", "known_error": "In our tests on 61 crystals, our DFT code and VASP agreed within 0.05 eV on a centre and 1 point on a share nine times in ten, but another choice of orbitals often changes a share by 10 to 60% of itself, and typically moves a centre by 0.1 eV, or by 0.3 for an early metal's d and 0.7 for a metal's p."}, "notes": ["Our DFT code projects the states on free atoms' orbitals, made orthogonal by Löwdin's method, and our own script averages over energy, so counts and shares are approximate.", "A shell's centre is the mean energy of the middle 80% of its filled states, over all its element's atoms, and its marks are the means around their 10% and 90% points. Its count includes its share of the bonds, so a formally empty shell has one too.", "Energies are from the Fermi level, and states are counted down to −17 eV. A shell may have gaps between its marks, so its centre is a mean and needn't be a level. Weight in a distant band can pull a mark far out, and the centre too.", "Densities of states are of both spins, and are converged to about 5%, except beside narrow peaks and in dips. Those at the Fermi level are averaged over about 0.1 eV, so beside a steep edge they take in its tail.", "These states are calculated without spin–orbit coupling, which would split Bi 6p."], "caution": "Some of these results are doubtful; see the notes after them.", "structure": {"cell": {"a": 4.446, "c": 9.752}, "sites": [["Mg", "2a", 0, 0, 0], ["Mg", "4d", 0, 0.5, 0.25], ["Bi", "2b", 0, 0, 0.5]], "relaxed_in": "r²SCAN", "starting_structure": "a calculated one from the Alexandria database"}, "values": {"filled_shells": {"Bi 6s": {"electrons_per_atom": 1.9, "centre_eV": -11.5, "lower_mark_eV": -12.0, "upper_mark_eV": -7.1}, "Bi 6p": {"electrons_per_atom": 4.5, "centre_eV": -3.36, "lower_mark_eV": -5.5, "upper_mark_eV": -1.2}}, "states_at_the_fermi_level_per_eV_per_atom": 0.36, "mean_states_per_eV_per_atom_in_ranges_from_the_fermi_level": {"−1.5 to 0 eV": 0.36, "−0.3 to 0 eV": 0.36, "0 to 0.3 eV": 0.38, "0 to 1.5 eV": 0.41}, "shares_at_the_fermi_level_percent": {"Bi 6p": 22, "Bi 6s": 1, "the rest": 77}, "states_at_the_fermi_level_per_eV_per_atom_of_its_element": {"Bi 6s": 0.021, "Bi 6p": 0.31}}, "ground_state": {"method": "r²SCAN", "program": "our DFT code", "energy_above_hull_meV_per_atom": 116, "magnetic_order": "none"}, "notes_on_the_results": {"notes": ["Within 1.5 eV of the Fermi level the density of states, per eV and atom and averaged over about 0.1 eV, is highest (0.49) at −1.45 eV. Within 1.5 eV of the Fermi level it is lowest (0.31) at −1.00 eV.", "The rest of the states lies in shells that aren't named, such as most elements' outer s, or in no orbital, as between the atoms. At the Fermi level it is so large that the named shells are a poor description. Most metals' empty p shells aren't projected on, so their neighbours' counts and shares take in part of that weight.", "The remaining notes are on the crystal's structure and ground state.", "Another structure of this formula, one from the Materials Project in space group Pm-3m, lies 23 meV per atom below the crystal."]}, "run_times": {"this_property": ["Our DFT code, r²SCAN single point with density of states (4 atoms, 9×9×9 k-mesh, 16×16×16 k-mesh for the density of states): 13 s on 4 vCPUs (AMD EPYC)."]}}